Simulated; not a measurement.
{"formula": "La2Zr2O7", "space_group": "C2/m", "property": "point defect", "of": {"defect": "Nb on Zr's site"}, "method": {"name": "r²SCAN supercell at one k-point, searched from several starting structures in PBEsol, relaxed in VASP, given its energies by single points in our DFT code, corrected for its size, and set against HSE06's band edges", "program": "VASP 6.6.1 for the supercells' structures, with our DFT code for their energies, our DFT code for the band edges and the permittivity, and pydefect 0.10.1 for the correction", "known_error": "Twenty donors' levels were 0.15 eV from measured ones on average, but the seven deeper than 0.1 eV were 0.4 off and the worst 1.4; formation energies were 0.5 eV off for Schottky and Frenkel pairs, nearly all in halides, and a like calculation of neutral oxygen vacancies was 0.8 eV off. All those tests but the oxygen vacancies' had VASP's energies for the supercells, and not our DFT code's. The cells weren't relaxed again in our DFT code, which would usually change the energies only slightly. A capture's relaxation and emission peak are more sensitive to that."}, "notes": ["Charges from +1 to −1 were calculated, in a supercell of 55 atoms whose images lie 9.9 Å apart. There, at one mean-value k-point, away from Γ, VASP relaxed eleven defect structures with PBEsol, and then, with r²SCAN, the best at each charge that the defect held. A relaxation stops, often at its first step in the second functional, once it is predicted to gain under 4 meV more in the first or 8 meV in the second, and that gain is counted. One that runs out of steps may have up to 50 meV left. The size correction (after Kumagai and Oba) uses a static permittivity of 10.1 to 15.3 by axis.", "The remaining notes are on the crystal's structure and ground state.", "The gap in r²SCAN is typically 20 to 30% too narrow, by our tests."], "caution": "Some of these results are doubtful; see the notes after them.", "structure": {"cell": {"a": 7.189, "b": 10.04, "c": 5.651, "beta": 100.51}, "sites": [["La", "4g", 0, 0.3072, 0], ["Zr", "4i", 0.2531, 0, 0.4023], ["O", "2c", 0, 0, 0.5], ["O", "4i", 0.4412, 0, 0.7195], ["O", "8j", 0.2327, 0.1642, 0.2057]], "relaxed_in": "r²SCAN", "starting_structure": "a calculated one from the Alexandria database"}, "values": {"host_band_gap_eV": 5.64, "stable_charges": [1, 0, -1], "transition_levels": [{"charges": "+1/0", "above_valence_band_eV": 4.74, "below_conduction_band_eV": 0.9}, {"charges": "0/-1", "above_valence_band_eV": 5.33, "below_conduction_band_eV": 0.31}], "formation_energy_with_fermi_level_at_valence_band_top_eV": {"+1": -3.84, "0": 0.89, "-1": 6.22}, "formation_energy_with_fermi_level_in_mid_gap_eV": -1.02, "growth_for_these_energies": {"favours_the_defect": "most", "chemical_potentials_from_elements_at_0_K_eV": {"Nb": -0.24, "Zr": -2.42}, "in_equilibrium_with": ["the phases into which the crystal would decompose, in its place", "solid ZrO₂ from the Materials Project", "solid La₄Zr₃O₁₂ (structure by analogy)", "solid LaNb₃O₆ from our own calculations", "solid La₃NbO₇ from the Materials Project"]}, "unpaired_electrons": {"+1": 0, "0": 1, "-1": 2}, "capture_of_a_carrier": {"charge_before": 0, "captures": "hole", "zero_phonon_line_eV": 4.74, "relaxation_energy_eV": 1.17, "mean_phonon_energy_meV": 77, "huang_rhys_factor": 15.1, "classical_barrier_to_nonradiative_capture_eV": 2.73, "emission_peak_if_radiative_eV": 3.57, "emission_width_at_300_K_eV": 0.74}}, "ground_state": {"method": "r²SCAN", "program": "our DFT code", "energy_above_hull_meV_per_atom": 156, "magnetic_order": "none"}, "notes_on_the_results": {"notes": ["Aligned by the mean electrostatic potential, HSE06's valence-band top lies 0.69 eV below r²SCAN's, and its conduction-band bottom 0.34 eV above r²SCAN's, whose gap is 4.61 eV with the supercell's settings. Unless it is said below, a deep level stays put while those edges move, so its depth changes by that edge's shift.", "The formation energies and levels are from single points in our DFT code with r²SCAN, at the same k-point, on the structures that VASP relaxed: the perfect cell's and the defect's at charges of +1, 0 and −1. The elements' energies are our DFT code's too, as the chemical potentials are. The structures, the spins, the orbitals that decide which states count and the relaxation that follows a capture are VASP's. So are r²SCAN's own gap and band edges above, and the energy by which the perfect crystal traps a carrier, which therefore compares only roughly with the energies here.", "At a charge of +1, it has 4 O at 1.88 to 1.92 Å, where Zr had 4 O at 1.98 to 2.04 Å. At a charge of 0, with one unpaired electron and 87% of the atoms' spin on one Nb, it has 4 O at 1.94 to 2.04 Å, where Zr had 4 O at 1.98 to 2.04 Å. At a charge of −1, with two unpaired electrons and 84% of the atoms' spin on one Nb, it has 5 O at 2.02 to 2.43 Å, where Zr had 5 O at 1.98 to 2.42 Å.", "These energies put the crystal 99 meV per atom above its competing phases of other formulas, so it is taken as level with them, which narrows the chemical potentials' range or fixes them.", "At a charge of 0 the defect can capture a hole from the valence-band top, which frees 4.74 eV. The atoms then move, by 2.1 amu^½ Å in mass-weighted distance, and give 1.17 eV to phonons, so the emission peaks at 3.57 eV. Of that relaxation, 0.40 eV is the correction for the cell's size, mostly for the ions' polarisation beyond it. The motion and its forces are only those within the cell. By the forces that set off that motion, the phonons' mean energy is 77 meV, and so the Huang–Rhys factor is 15. That makes the band 0.71 eV wide at half its height in the cold, and 0.74 eV at 300 K. The two states' parabolas cross 2.7 eV up, which is the classical barrier to capture without light. Any error in HSE06's gap passes into these energies. Stiff modes rule the phonons' mean energy, so the Huang–Rhys factor is a lower bound. This isn't the light of a transition within Nb's own d or f shells, which wasn't calculated. The hole is taken from its band's edge, though by this method it first traps itself in this crystal, by 0.74 eV, which would lower the zero-phonon line by as much. In our tests in GaN, this method's emission peaks were 0.15 to 0.9 eV too low.", "Where Nb has a partly filled d or f shell, its levels are less sure, since r²SCAN misplaces such a shell. Much of the conduction-band bottom lies on La, whose 4f levels r²SCAN misplaces, so the defect's levels are less sure than usual.", "O₂ is taken as no richer than at 1000 K and 1 bar, and all else is at 0 K. With the Fermi level less than 3.84 eV above the valence-band top its energy is below zero, so it would form until it had pushed the Fermi level back. No growth is in equilibrium with so unstable a crystal. Its own atoms' chemical potentials are on average 0.10 eV higher than those that are used, and one element's may be many times that, which would shift the formation energies, but not the levels.", "The level (0/−1) lies inside r²SCAN's own conduction band, and would leave the gap if it moved with that edge to HSE06's. Each charge's spin was chosen at a k-point that splits degenerate levels, and in PBEsol unless another came close there, so a higher one may be the true one. Only the nearest neighbours are listed, so longer bonds may be left out. HSE06 often makes so wide a gap too narrow, by a few tenths of an eV or, in the widest, by over 2 eV, so levels may lie further from one edge or both than is given, and one just inside the true gap may be missed. The edges' error also passes into the formation energies of charged states, and of those with a shallow or localised carrier.", "The remaining notes are on the crystal's structure and ground state.", "The crystal lies 156 meV per atom above another structure of this formula, a measured one (COD 2002248) in space group Fd-3m."]}, "run_times": {"this_property": ["Our DFT code, r²SCAN single point (11 atoms, 48 k-points): 8 s on 4 vCPUs (AMD EPYC).", "Our DFT code, HSE06 single point with band energies (11 atoms, 30 k-points, bands at 3 k-points): 62 s on 16 vCPUs (AMD EPYC).", "Our DFT code, r²SCAN single point with band energies (11 atoms, 80 k-points, bands at 4 k-points): 9 s on 4 vCPUs (AMD EPYC).", "Our DFT code, r²SCAN DFPT Γ-point phonons, permittivity and Born charges with their ground state (11 atoms, 48 k-points, further k-points of its own for the field's response): 24 s on 16 vCPUs (AMD EPYC).", "pydefect, finite-size charge corrections, 13 runs: 2 to 3 s each on 4 vCPUs (AMD EPYC), summing to 30 s.", "Our DFT code, r²SCAN single point, 4 runs (55 atoms, 1 k-point): from 40 s to 63 s (spin-polarised) on 4 vCPUs (Intel Xeon), summing to 3.5 min.", "Its runs, timed or not, include those on the perfect crystal, and any on an element, but not those behind its hull of competing phases."]}}